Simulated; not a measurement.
{"formula": "Sr2Bi2O2S3", "space_group": "C2/m", "property": "point defect", "of": {"defect": "O vacancy"}, "method": {"name": "DD-RSH-CAM supercell at one k-point, with the atoms held where r²SCAN left them after a search in PBEsol, and corrected for its size", "program": "VASP 6.6.1, with our DFT code for the band gap and the permittivities, and pydefect 0.10.1 for the correction", "known_error": "Seven anion vacancies' levels were 0.2 eV from measured ones on average."}, "notes": ["Charges from +2 to −2 were calculated, in a supercell of 54 atoms whose images lie 10.0 Å apart. There, at one mean-value k-point, away from Γ, VASP relaxed ten defect structures with PBEsol, and then, with r²SCAN, the best at each charge that the defect held. A relaxation stops, often at its first step in the second functional, once it is predicted to gain under 4 meV more in the first or 8 meV in the second, and that gain is counted. One that runs out of steps may have up to 50 meV left. The size correction (after Kumagai and Oba) uses a static permittivity of 12 to 109 by axis.", "In our tests on nine oxides of Zn, Cd or main-group metals, DD-RSH-CAM's gap was always wider than the measured one, by 0.7 eV on average. So this gap may be too wide, and levels may lie nearer one edge or both than is given.", "The remaining notes are on the crystal's structure and ground state.", "Without spin–orbit coupling, the gap in r²SCAN of a compound of Pb, Bi or Po can be far wider than the real one, as it is in PbTe and Bi₂Te₃.", "With spin–orbit coupling a gap in r²SCAN is usually too narrow, so it needn't be nearer the real one than the gap without."], "caution": "Some of these results are doubtful; see the notes after them.", "structure": {"cell": {"a": 13.143, "b": 3.981, "c": 9.514, "beta": 124.19}, "sites": [["Sr", "4i", 0.0981, 0, 0.3913], ["Bi", "4i", 0.3079, 0, 0.8642], ["O", "4i", 0.313, 0, 0.6509], ["S", "2a", 0, 0, 0], ["S", "4i", 0.3705, 0, 0.2865]], "relaxed_in": "r²SCAN", "starting_structure": "a calculated one, made by putting other elements into a structure from the Materials Project or the Crystallography Open Database and relaxing it with the learned potential PET-OMat"}, "values": {"host_band_gap_eV": 2.27, "stable_charges": [2, 0], "transition_levels": [{"charges": "+2/0", "above_valence_band_eV": 1.17, "below_conduction_band_eV": 1.1}]}, "ground_state": {"method": "r²SCAN", "program": "our DFT code", "energy_above_hull_meV_per_atom": 0, "magnetic_order": "none"}, "notes_on_the_results": {"notes": ["VASP then ran DD-RSH-CAM on three of the defect's structures and on the perfect cell, with the atoms held. Those are the states that were stable in r²SCAN or might become so, and the hybrid hasn't tested any other charge. The valence-band top is the perfect cell's highest level, moved by r²SCAN's step from its k-point to the true top, and the gap of 2.3 eV is DD-RSH-CAM's by our DFT code. These values leave out spin–orbit coupling, which narrows the ground state's gap by 0.47 eV. DD-RSH-CAM's share of exact exchange falls from 100% at short range to 14% at long range, which is the inverse of the crystal's electronic permittivity, and is half way between at 0.4 Å.", "As the Fermi level rises through the gap, the defect's charge goes from +2 to 0. (+2/0) lies 1.17 eV above the valence-band top and 1.10 eV below the conduction-band bottom. It takes more than one electron at once (negative U), and there the charge +1 lies 0.15 eV higher. No negative state was found to be stable in the gap.", "Counting from the valence-band top, the study from r²SCAN's energies, in HSE06's gap of 2.1 eV, has (+2/0) at 0.97 eV. That puts (+2/0) 1.11 eV below HSE06's conduction-band bottom.", "At a charge of +2, its nearest Bi (at first 2.07 Å away) moves about 0.4 Å outwards, and its 3 nearest Sr (at first 2.45 to 2.50 Å away) move about 0.25 Å outwards. At a charge of 0, its nearest Bi (at first 2.07 Å away) moves about 0.15 Å inwards, and its 3 nearest Sr (at first 2.45 to 2.50 Å away) move about 0.1 Å outwards.", "At a charge of +2, DD-RSH-CAM leaves a force of 0.8 eV/Å, net of any in the perfect cell, on an atom, so that state might gain up to some tenths of an eV by relaxing."]}, "run_times": {"this_property": ["Our DFT code, r²SCAN DFPT permittivity and Born charges with their ground state (9 atoms, 81 k-points, further k-points of its own for the field's response): 38 s on 16 vCPUs (AMD EPYC).", "Our DFT code, RPA@r²SCAN dielectric matrix at one q-point with its ground state (9 atoms, 3 k-points, 859 empty bands, 150 eV screening cutoff): 15 s on 16 vCPUs (AMD EPYC).", "Our DFT code, DD-RSH-CAM single point (9 atoms, 54 k-points): 35 s on 16 vCPUs (Intel Xeon).", "Our DFT code, DD-RSH-CAM's screened stand-in single point with band energies (9 atoms, 54 k-points, bands at 4 k-points): 72 s on 16 vCPUs (Intel Xeon).", "Our DFT code, r²SCAN single point (9 atoms, 48 k-points): 7 s on 4 vCPUs (AMD EPYC).", "Our DFT code, HSE06 single point with band energies (9 atoms, 54 k-points, bands at 4 k-points): 1.7 min on 16 vCPUs (Intel Xeon).", "Our DFT code, r²SCAN single point with band energies (9 atoms, 108 k-points, bands at 4 k-points): 9 s on 4 vCPUs (Intel Xeon 6975P-C).", "Our DFT code, r²SCAN DFPT Γ-point phonons, permittivity and Born charges with their ground state (9 atoms, 81 k-points, further k-points of its own for the field's response): 54 s on 16 vCPUs (AMD EPYC).", "Our DFT code, r²SCAN DFPT Γ-point phonons with their ground state (9 atoms, 300 k-points): 41 s on 16 vCPUs (AMD EPYC).", "pydefect, finite-size charge corrections, 12 runs: 2 to 3 s each on 4 vCPUs (AMD EPYC), summing to 30 s.", "Its runs, timed or not, include those on the perfect crystal, and the semilocal search for the defect's structures."]}}